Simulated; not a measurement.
{"material": "amorphous Al₀.₆Sc₀.₄O₁.₅ on GaSb", "family": "amorphous insulators on silicon, germanium and other cubic channels", "design": {"channel": "GaSb", "host": "Al", "guest": "Sc", "share": 0.4, "nitrogen": 0}, "what": "one cell of amorphous Al₀.₆Sc₀.₄O₁.₅", "formula": "Al29Sc19O72", "method": "Quenched from the melt with the learned potential PET-MAD, which also gave the vibrations, and relaxed with its cell in r²SCAN (our DFT code). The gap with vibrations is from one snapshot, so its difference from the gap at rest is noisy. A gap is at Γ. It passes over one filled level for every 20 anions, and up to as many empty ones that are spread over fewer than ten atoms. Our DFT code is version 0.2.0, and VASP is version 6.6.1, in our patched build r10. PET-MAD gives forces in two ways, as the gradient of its energy and by a quicker direct prediction, which needn't agree with it. This cell was quenched with the gradient, and the glasses in the method's own check against measurements with the direct forces. The optical permittivity is from r²SCAN in VASP.", "check_against_measurements": {"summary": "This method failed its check, against internal photoemission from one group on 12 channels and photoemission from seven groups on silicon. Between channels, a change in the insulator's conduction edge over the channel's valence edge was 0.68 eV off (root mean square), where 0.5 was allowed and predicting no change gives 0.70. A change of insulator was 0.69 eV off for electrons, against 0.64, and 0.87 for holes, against 0.92. Without silica, both were about twice as far off as predicting no change. Against internal photoemission, the conduction edges of insulators other than silica lay 0.5 eV too low on silicon, on average, and 0.5 eV too high on germanium. Barriers for holes were 0.7 eV too high on average, and Al₂O₃'s and HfO₂'s on silicon 0.9 to 2.3 eV too high. Nine of the alloy channels weren't compared, SiGe among them. The channel's gap, which the barrier for electrons subtracts, is unchecked, as are the density, the permittivity and the bonds.", "properties": {}}, "caveats": ["By our own rule, a cell is partly crystallised if its cations' strongest Bragg peak is over half a perfect crystal's. Glassy ones have 0.15 to 0.4 of it, and some lie between.", "The hybrid's gaps of these glasses can miss those of real films by about 2 eV either way. Silica's is 9.9 eV against a measured 8.9 (Afanas'ev and Stesmans, 2000)."], "quench_ps": 13.8, "partly_crystallised": false, "density_g_cm3": 3.234, "optical_permittivity_zz": 3.273, "gap_ev": {"r2scan": 4.439, "hse06": 5.538, "dielectric_dependent_pbe0": 6.824, "dielectric_dependent_pbe0_with_vibrations": 6.686}, "cations": {"Al": {"anions_around": 4.345, "median_bond_angstrom": 1.786}, "Sc": {"anions_around": 5.789, "median_bond_angstrom": 2.128}}, "largest_force_left_ev_angstrom": 0.023, "structure_from_learned_potential": {"lattice_angstrom": [[11.284, 0.0, 0.0], [0.0, 11.284, 0.0], [0.0, 0.0, 11.284]], "sites_fractional": [["O", 0.5356, 0.7383, 0.1313], ["O", 0.2, 0.8986, 0.7412], ["O", 0.2772, 0.1799, 0.826], ["O", 0.2222, 0.748, 0.1139], ["Al", 0.5477, 0.2322, 0.5579], ["O", 0.5691, 0.3675, 0.4734], ["Al", 0.5811, 0.3862, 0.3141], ["O", 0.823, 0.1042, 0.7106], ["Al", 0.2931, 0.8514, 0.39], ["O", 0.5927, 0.9816, 0.3021], ["O", 0.944, 0.4343, 0.3503], ["O", 0.2494, 0.6404, 0.8587], ["Sc", 0.4838, 0.9236, 0.7894], ["O", 0.4611, 0.0233, 0.0904], ["Al", 0.4306, 0.2377, 0.8207], ["O", 0.1612, 0.114, 0.615], ["Al", 0.1391, 0.579, 0.9492], ["Al", 0.9203, 0.192, 0.7974], ["Al", 0.5946, 0.07, 0.9958], ["Al", 0.2198, 0.7404, 0.7344], ["Sc", 0.5399, 0.9393, 0.5235], ["O", 0.9198, 0.4791, 0.1265], ["Sc", 0.7908, 0.9326, 0.7232], ["Al", 0.9064, 0.4224, 0.4995], ["O", 0.7425, 0.8061, 0.0667], ["Al", 0.4534, 0.0273, 0.2509], ["Sc", 0.8727, 0.456, 0.9611], ["O", 0.1774, 0.5048, 0.0805], ["Al", 0.3545, 0.4133, 0.6248], ["O", 0.8384, 0.6076, 0.8746], ["O", 0.629, 0.1086, 0.4975], ["Al", 0.1984, 0.6397, 0.2297], ["O", 0.7605, 0.0669, 0.041], ["O", 0.0154, 0.4947, 0.5889], ["O", 0.4109, 0.005, 0.6371], ["O", 0.4264, 0.812, 0.4669], ["Sc", 0.4328, 0.6365, 0.8399], ["Al", 0.2564, 0.9899, 0.6239], ["O", 0.6673, 0.257, 0.6513], ["O", 0.5589, 0.3355, 0.8469], ["O", 0.5894, 0.6266, 0.5412], ["O", 0.486, 0.0983, 0.8725], ["Sc", 0.7693, 0.2449, 0.1187], ["Al", 0.9574, 0.7718, 0.622], ["O", 0.3421, 0.4769, 0.4825], ["O", 0.8126, 0.9311, 0.2568], ["O", 0.2331, 0.3345, 0.2441], ["O", 0.6204, 0.907, 0.6769], ["O", 0.8852, 0.8706, 0.8751], ["O", 0.994, 0.9249, 0.0727], ["O", 0.2386, 0.9532, 0.9763], ["Al", 0.1771, 0.2245, 0.7185], ["Sc", 0.6765, 0.8158, 0.2363], ["O", 0.9516, 0.2324, 0.1569], ["O", 0.2223, 0.6611, 0.6002], ["O", 0.2076, 0.1249, 0.1411], ["O", 0.4404, 0.3734, 0.2572], ["O", 0.159, 0.514, 0.3254], ["O", 0.482, 0.4998, 0.0386], ["Sc", 0.8008, 0.5055, 0.264], ["Sc", 0.0865, 0.9516, 0.8788], ["Al", 0.644, 0.4807, 0.5571], ["Sc", 0.3302, 0.4077, 0.101], ["O", 0.8069, 0.726, 0.6711], ["Sc", 0.1173, 0.6081, 0.4725], ["O", 0.6994, 0.4854, 0.7077], ["Al", 0.0699, 0.4309, 0.7198], ["O", 0.1085, 0.1624, 0.3518], ["O", 0.2159, 0.7215, 0.3659], ["O", 0.6106, 0.5356, 0.2674], ["O", 0.0435, 0.7054, 0.9739], ["O", 0.2171, 0.3786, 0.6864], ["O", 0.9416, 0.9224, 0.6186], ["O", 0.3851, 0.1372, 0.3337], ["Sc", 0.7447, 0.6965, 0.4872], ["O", 0.2079, 0.9371, 0.4868], ["Al", 0.94, 0.7218, 0.8618], ["Al", 0.7366, 0.0048, 0.3788], ["Al", 0.6051, 0.7867, 0.9805], ["Sc", 0.9379, 0.8076, 0.3217], ["O", 0.8738, 0.291, 0.5595], ["O", 0.7177, 0.3288, 0.2678], ["O", 0.4324, 0.5245, 0.6986], ["Al", 0.7262, 0.627, 0.7694], ["Sc", 0.0475, 0.3883, 0.2185], ["O", 0.0434, 0.7263, 0.743], ["Al", 0.0724, 0.7905, 0.1], ["O", 0.8517, 0.0802, 0.4526], ["Al", 0.313, 0.4495, 0.3321], ["O", 0.0333, 0.2803, 0.7399], ["O", 0.6293, 0.9312, 0.9134], ["O", 0.962, 0.7138, 0.4794], ["Al", 0.8338, 0.9287, 0.0249], ["Sc", 0.0384, 0.0811, 0.1959], ["O", 0.7146, 0.4083, 0.0285], ["Al", 0.5008, 0.5892, 0.1705], ["O", 0.6138, 0.6787, 0.86], ["O", 0.0374, 0.9492, 0.3224], ["Sc", 0.0453, 0.0444, 0.4738], ["O", 0.3934, 0.7585, 0.7157], ["O", 0.0323, 0.703, 0.2198], ["Sc", 0.4067, 0.6594, 0.562], ["O", 0.5986, 0.2172, 0.0622], ["Al", 0.5623, 0.3598, 0.0024], ["O", 0.827, 0.3073, 0.8529], ["O", 0.3511, 0.9075, 0.2563], ["O", 0.3524, 0.5737, 0.2277], ["Al", 0.6954, 0.3409, 0.7747], ["O", 0.388, 0.2935, 0.9822], ["Al", 0.7826, 0.1694, 0.5676], ["Al", 0.2477, 0.1833, 0.2838], ["O", 0.7755, 0.51, 0.4765], ["O", 0.7855, 0.6909, 0.3077], ["O", 0.4458, 0.8019, 0.9353], ["Sc", 0.3139, 0.1136, 0.9962], ["O", 0.4264, 0.2725, 0.6524], ["O", 0.7043, 0.8647, 0.4547], ["O", 0.0461, 0.4865, 0.8637], ["O", 0.0107, 0.098, 0.88], ["Sc", 0.3553, 0.856, 0.0791]]}, "structure_after_r2scan": {"lattice_angstrom": [[11.143, 0.021, 0.135], [0.021, 11.385, 0.02], [0.135, 0.02, 11.287]], "sites_fractional": [["O", 0.5285, 0.7372, 0.1302], ["O", 0.2011, 0.8993, 0.7477], ["O", 0.2749, 0.179, 0.8289], ["O", 0.2286, 0.7442, 0.1149], ["Al", 0.5465, 0.2463, 0.5529], ["O", 0.5552, 0.378, 0.4655], ["Al", 0.5763, 0.3933, 0.3093], ["O", 0.8021, 0.1149, 0.7092], ["Al", 0.2965, 0.8534, 0.3964], ["O", 0.5954, 0.9814, 0.3076], ["O", 0.9439, 0.4222, 0.3419], ["O", 0.2487, 0.6406, 0.8597], ["Sc", 0.4823, 0.9228, 0.7868], ["O", 0.4679, 0.0206, 0.0918], ["Al", 0.4296, 0.2355, 0.8194], ["O", 0.161, 0.115, 0.6187], ["Al", 0.1359, 0.5729, 0.9457], ["Al", 0.913, 0.1934, 0.7899], ["Al", 0.5989, 0.0688, 0.9938], ["Al", 0.2189, 0.7423, 0.7385], ["Sc", 0.5442, 0.9461, 0.5224], ["O", 0.916, 0.476, 0.1208], ["Sc", 0.7827, 0.9413, 0.7442], ["Al", 0.9139, 0.4068, 0.4928], ["O", 0.7356, 0.802, 0.0673], ["Al", 0.4573, 0.0282, 0.2519], ["Sc", 0.8674, 0.4601, 0.9562], ["O", 0.171, 0.4853, 0.0673], ["Al", 0.3535, 0.4165, 0.6244], ["O", 0.8354, 0.617, 0.8823], ["O", 0.6233, 0.1184, 0.5139], ["Al", 0.1993, 0.6483, 0.2393], ["O", 0.7587, 0.0629, 0.0481], ["O", 0.0182, 0.4845, 0.5819], ["O", 0.4098, 0.0024, 0.6374], ["O", 0.4326, 0.8144, 0.4683], ["Sc", 0.4331, 0.6351, 0.841], ["Al", 0.2537, 0.99, 0.628], ["O", 0.6757, 0.3025, 0.6248], ["O", 0.56, 0.3286, 0.8413], ["O", 0.5949, 0.6172, 0.541], ["O", 0.4855, 0.0964, 0.8726], ["Sc", 0.7684, 0.2461, 0.1157], ["Al", 0.955, 0.7832, 0.6275], ["O", 0.3287, 0.4784, 0.4826], ["O", 0.8158, 0.9163, 0.2351], ["O", 0.2288, 0.3356, 0.2488], ["O", 0.624, 0.9084, 0.6718], ["O", 0.8898, 0.8733, 0.8881], ["O", 0.0024, 0.9245, 0.0776], ["O", 0.2363, 0.9551, 0.983], ["Al", 0.1762, 0.2247, 0.7217], ["Sc", 0.6724, 0.7932, 0.2387], ["O", 0.9538, 0.228, 0.1558], ["O", 0.2266, 0.6634, 0.6053], ["O", 0.214, 0.1296, 0.1444], ["O", 0.4376, 0.3777, 0.25], ["O", 0.1536, 0.5205, 0.3244], ["O", 0.4776, 0.4999, 0.03], ["Sc", 0.8029, 0.5006, 0.2633], ["Sc", 0.08, 0.9551, 0.884], ["Al", 0.6494, 0.468, 0.564], ["Sc", 0.327, 0.4046, 0.0984], ["O", 0.8051, 0.7324, 0.6743], ["Sc", 0.1232, 0.6061, 0.481], ["O", 0.7036, 0.4957, 0.7162], ["Al", 0.0679, 0.4291, 0.7172], ["O", 0.112, 0.1567, 0.3555], ["O", 0.2194, 0.7249, 0.3729], ["O", 0.6087, 0.5408, 0.259], ["O", 0.0446, 0.7009, 0.9784], ["O", 0.2179, 0.3778, 0.6922], ["O", 0.9374, 0.9326, 0.6282], ["O", 0.3908, 0.1407, 0.3328], ["Sc", 0.7521, 0.6867, 0.4922], ["O", 0.2056, 0.9363, 0.4928], ["Al", 0.9411, 0.7268, 0.8693], ["Al", 0.7461, 0.9876, 0.3609], ["Al", 0.6035, 0.7912, 0.9781], ["Sc", 0.9414, 0.8024, 0.3271], ["O", 0.8958, 0.2678, 0.5441], ["O", 0.7134, 0.3308, 0.2642], ["O", 0.4326, 0.5245, 0.6983], ["Al", 0.7284, 0.6344, 0.7737], ["Sc", 0.0481, 0.3863, 0.2065], ["O", 0.0421, 0.7316, 0.7452], ["Al", 0.0793, 0.7891, 0.0983], ["O", 0.8433, 0.072, 0.4414], ["Al", 0.3066, 0.452, 0.3306], ["O", 0.0309, 0.2814, 0.7408], ["O", 0.6359, 0.9329, 0.9038], ["O", 0.9656, 0.7169, 0.4879], ["Al", 0.8351, 0.9257, 0.0566], ["Sc", 0.0441, 0.0812, 0.2026], ["O", 0.7092, 0.4082, 0.0245], ["Al", 0.4959, 0.5869, 0.1622], ["O", 0.6107, 0.6834, 0.8614], ["O", 0.0307, 0.9492, 0.3297], ["Sc", 0.0417, 0.0462, 0.48], ["O", 0.3973, 0.7584, 0.7181], ["O", 0.0376, 0.7049, 0.2213], ["Sc", 0.4134, 0.6625, 0.5649], ["O", 0.6002, 0.2157, 0.0561], ["Al", 0.5588, 0.356, 0.9971], ["O", 0.8245, 0.3102, 0.8489], ["O", 0.3516, 0.9117, 0.2612], ["O", 0.3471, 0.5727, 0.224], ["Al", 0.6971, 0.3492, 0.7705], ["O", 0.3902, 0.2913, 0.9815], ["Al", 0.7799, 0.1668, 0.5563], ["Al", 0.2515, 0.1862, 0.2864], ["O", 0.7823, 0.498, 0.4801], ["O", 0.793, 0.6802, 0.3089], ["O", 0.445, 0.8092, 0.9354], ["Sc", 0.3173, 0.1106, 0.9963], ["O", 0.4262, 0.275, 0.6536], ["O", 0.7132, 0.8528, 0.4401], ["O", 0.0393, 0.4907, 0.8567], ["O", 0.9992, 0.0973, 0.8722], ["Sc", 0.3571, 0.8586, 0.0828]]}, "run_times": ["r²SCAN and HSE06 on the channel's crystal in our DFT code (8 atoms): 64 s on 16 vCPUs (AMD EPYC).", "melt and quench of the insulator on the channel with PET-MAD, 10 runs (275 atoms): 734 to 2,001 s each on 16 vCPUs (AMD EPYC, Intel Xeon).", "r²SCAN relaxation of the stack in our DFT code, 10 runs (275 atoms): 296 to 465 s each on 16 vCPUs (AMD EPYC, Intel Xeon).", "melt, quench and vibrations of the glass with PET-MAD, on its energy's gradient, 6 runs (120 atoms): 4,727 to 6,470 s each on 4 vCPUs (AMD EPYC).", "r²SCAN relaxation of the glass in our DFT code, 6 runs (120 atoms): 96 to 236 s each on 16 vCPUs (AMD EPYC, Intel Xeon).", "levels of the glass in our DFT code, once with HSE06 and twice with dielectric-dependent PBE0, 6 runs (120 atoms): 203 to 585 s each on 16 vCPUs (AMD EPYC, Intel Xeon)."]}